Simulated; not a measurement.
{"title": "HF breaking the last Si–O back bond of (*O)SiF₃, on α-quartz SiO₂(0001) with 9.7 F per nm² (after 1 HF)", "sort": "cleavage of the last back bond", "process": "chemical etching, by neutral molecules or atoms in a vacuum, with no ions, light or solvent", "equation": "(*O)SiF₃ + HF(g) → *OH + SiF₄(g)", "notation": "A star marks an atom that is bound to the rest of the solid, a dot a dangling bond, and (g) one molecule or atom in the gas.", "surface": "α-quartz SiO₂(0001) with 9.7 F per nm². The surface had already been through (*O)₂SiF₂ + HF(g) → (*O)SiF₃ + *OH. Each earlier step gave the lowest such product that a search found, whatever its barrier.", "molecules": ["HF, hydrogen fluoride"], "series": [{"series": "A molecule breaks one of a surface atom's bonds (the proton's relay: none; the surface: α-quartz SiO₂(0001) with 9.7 F per nm²; the site: 1; the bond: to *O (a back bond); the atom's end groups: F₃; the atom's bonds to the solid: 1; the earlier steps: 1 × HF)", "what_changes": "the etchant", "here": "HF"}, {"series": "A molecule breaks one of a surface atom's bonds (the etchant: HF; the surface: α-quartz SiO₂(0001) with 9.7 F per nm²; the site: 1; the bond: to *O (a back bond); the atom's end groups: F₃; the atom's bonds to the solid: 1; the earlier steps: 1 × HF)", "what_changes": "the proton's relay", "here": "none"}, {"series": "A molecule breaks one of a surface atom's bonds (the etchant: HF; the proton's relay: none; the atom's end groups: F₃; the atom's bonds to the solid: 1; the earlier steps: 1 × HF; the kind of bond: one to the solid)", "what_changes": "the surface and its site", "here": "α-quartz SiO₂(0001) with 9.7 F per nm²; site 1; (*O)SiF₃; bond to *O (a back bond)"}, {"series": "A molecule breaks one of a surface atom's bonds (the etchant: HF; the proton's relay: none; the surface: α-quartz SiO₂(0001) with 9.7 F per nm²; the site: 1; the atom's end groups at first: F₂; the kind of bond: one to the solid; the earlier steps' gas: HF)", "what_changes": "the number of earlier steps on that atom", "here": "1, (*O)SiF₃, bond to *O (a back bond)"}], "method": {"slab": "The slab was cut from the bulk crystal, with five planes of Si. Its lowest layers are held at the bulk's places, and their cut bonds are capped with OH. Its top was annealed with the learned potential PET-MAD-S 1.6, and r²SCAN+rVV10 then chose among several forms. For this record DFT relaxed all but the 56 held atoms of the slab's 135 (Si₃₅H₁₅O₇₀F₁₅), in a periodic cell of 12.88 by 12.88 Å at 120° (1.44 nm²) that is 25 Å high. The cell's sides and the held atoms' places were set beforehand, with our DFT code, another plane-wave PAW code.", "dft": "Plane-wave PAW DFT in VASP 6.6.1, with a cutoff of 500 eV, the Γ point alone, Gaussian smearing of 0.01 eV and a dipole correction. Each gas is one molecule in a box, at the same cutoff. The PAW datasets are VASP's F_GW_new, H_GW, O_GW_new and Si, whose projectors are applied in real space on slabs. Structures were converged on r²SCAN+rVV10's own forces, to 0.03 eV/Å unless a doubt says otherwise, by our optimiser, in which a learned potential only chooses the next point. Each energy is then a single point from a fresh start, with its total moment held at a whole number. Where a closed shell on a slab had orbitals that polarise easily, or a narrow gap, a start with opposed moments was tried too, and a triplet if that won, if the gap was narrow or, in r²SCAN+rVV10, if one atom had filled and empty levels close together. A molecule with a small gap was tried at other total moments. Other methods began from r²SCAN+rVV10's moments, and on a slab kept an open shell's total. The lowest state is given, and that search can miss a lower one. The values in HSE06-D3(BJ), rev-vdW-DF2 and RPBE are such single points on r²SCAN+rVV10's structures, and not those methods' own minima or saddles. RPBE has no dispersion term, so can put a state that dispersion binds, as it does a large adsorbed molecule, far too high. Short launches in RPBE start each run, seed its spins, and print the charges of r²SCAN+rVV10's orbitals, which they then hold still. Their energies and forces, of which VASP can warn, aren't used. HSE06's exact exchange is on VASP's coarser grid (PRECFOCK = Fast), which by an estimate puts about 1% of such cases off by 0.02 to 0.05 eV, or over 10% of a small value.", "search": "Paths were searched with the potential PET-MAD (PET-MAD-S 1.6, learned from r²SCAN without spin), with D3(BJ) added. From 1 choice of reacting atoms it relaxed 106 poses with the bonds half made, tried to climb from 12 of them to saddles, and drove the bonds from 10 other starts, and found 21 paths, repeats included. 3 of the lowest paths were then tried in DFT. The record gives one that runs downhill from the gas if there is one, and otherwise the lowest, preferring those without side reactions. Each saddle has a negative curvature in DFT, and was followed down on both sides. A lower path, or another reaction altogether, may exist. Any barrier between the gas and the path's start wasn't searched for in DFT. Beside those counts, a second search from 30 new starts, with another learned potential, offered DFT one further path. The lowest product was also sought by a second search, from new starts.", "clusters": "A value “on a cluster” is the slab's in HSE06-D3(BJ), plus the named method's less HSE06-D3(BJ)'s on H4F4OSi2, which is cut from each structure around the reacting atoms, with H on its 3 cut bonds. A gas is its own cluster. Those runs are PySCF's, all-electron and scalar-relativistic (X2C), with density fitting and no counterpoise correction. The functionals are in x2c-TZVPPall with added diffuse functions, and the VV10 and rVV10 terms are evaluated on densities that were converged without them. CCSD(T) is on restricted Hartree–Fock orbitals in x2c-TZVPPall, with a frozen core, and without the empty natural orbitals that MP2 and HSE06 hardly fill. MP2 adds those orbitals and the step to x2c-QZVPPall with diffuse functions, without extrapolating. Whatever the cluster leaves out, such as most of a molecule's binding by dispersion, stays the hybrid's. As a test of the cut, the change from r²SCAN+rVV10 to HSE06-D3(BJ) in the barrier differs by 0.01 eV between cluster and slab, or 1% of that value. In six steps of deposition, ωB97M-V's values on a cluster lay a mean 0.07 eV (6%) from its values on the whole slab in our DFT code, mostly binding more, and 0.19 eV (25%) for one adsorption.", "zero_point_terms": "They are harmonic, from the vibrations of 8 atoms at and around the reacting bonds, with all the others held. DFT's are from central differences of 0.03 Å, which soften the turning of an X–H, so that a free H₂'s or HF's reads up to about 200i cm⁻¹. "}, "known_errors": ["Where 17 saddles from the same search were set against experiments, mostly for small molecules on silicon and metals, r²SCAN+rVV10's energy from the gas was off by 0.38 eV on average (70% of their mean size), and too low in 16. Against seven measured activation energies of eliminations from silanes, halodisilanes and germanes in the gas, r²SCAN+rVV10 with zero-point terms was off by 0.18 eV on average (8%), and missed our mark on the changes between like reactions (0.28 eV off, or about 100% of their mean size). On those molecules ωB97M-V (7%) and CCSD(T) (5%) met our marks. The highest step of one atom's removal didn't predict the measured activation energies of eight whole etches of Si and SiO₂, and missed our mark. Three of those, all by halogens or their atoms, had a stage for which no path to a stable product was found, and the other five were off by 0.8 eV on average (about 80%). These checks, and any counts of repeated searches, are from calculations in our DFT code, another code. The quickest 26 of 28 steps that were searched afresh in both codes had the same sort of outcome, though in one a search found only a part of the path. Their r²SCAN+rVV10 barriers and other energies differed by a mean 0.018 eV (under 2%), and by at most 0.05 eV but for two reaction energies (0.13 and 0.28 eV), whose searches probably found different products. The other 2 weren't compared.", "In a random 44 steps with a whole barrier, a harder search from another seed moved that by a mean 0.04 eV (3%), and lowered no highest saddle by over 0.05 eV, but in two it found only a barrier 0.3 or 0.5 eV (5 or 48%) higher. Of eight with a partial or stray path, it lowered one by 1.05 eV (75% of those barriers' mean). Of 11 with no barrier, it gave a saddle in one. ", "Energies are electronic ones, extrapolated to no smearing, with no zero-point, thermal or entropy terms and no spin–orbit coupling. They hold for this slab and coverage, and the slab's size wasn't varied for this case.", "A surface that earlier steps prepared may not be in its lowest form. "], "reacting_bonds": {"mechanism_searched": "The reacting Si atom gains F, and the O atom from which it parts gains H.", "site_and_mechanism": "directly", "bonds_to_form": ["Si85–F136", "O78–H137"], "bonds_to_break": ["F136–H137", "Si85–O78"]}, "outcome": "One saddle was found on the path.", "values": [{"quantity": "barrier", "definition": "The energy of the saddle less that of the adsorbed complex. The path itself starts 0.23 eV above the latter, and no barrier between those two was calculated.", "eV": {"r²SCAN+rVV10": 1.08, "CCSD(T) on a cluster": 1.35, "HSE06-D3(BJ)": 1.21, "rev-vdW-DF2": 1.04, "RPBE": 1.32, "ωB97M-V on a cluster": 1.21}, "agreement": "The slab's 3 methods with dispersion span 0.17 eV, or 16% of r²SCAN+rVV10's value.", "zero_point_term_to_add_eV": {"r²SCAN+rVV10": -0.05}}, {"quantity": "saddle's energy from the gas", "definition": "The energy of the saddle less that of the reactants apart. It's negative where the saddle lies below the gas's level.", "eV": {"r²SCAN+rVV10": 0.76, "CCSD(T) on a cluster": 1.12, "HSE06-D3(BJ)": 0.97, "rev-vdW-DF2": 0.8, "RPBE": 1.31, "ωB97M-V on a cluster": 0.98}, "agreement": "The slab's 3 methods with dispersion agree on the sign, and span 0.21 eV, or 28% of r²SCAN+rVV10's value. RPBE, without dispersion, has the same sign as r²SCAN+rVV10.", "zero_point_term_to_add_eV": {"r²SCAN+rVV10": 0.01}}, {"quantity": "reverse barrier", "definition": "The energy of the saddle less that of the path's end.", "eV": {"r²SCAN+rVV10": 1.32, "CCSD(T) on a cluster": 1.62, "HSE06-D3(BJ)": 1.46, "rev-vdW-DF2": 1.33, "RPBE": 1.84, "ωB97M-V on a cluster": 1.51}, "agreement": "The slab's 3 methods with dispersion span 0.14 eV, or 11% of r²SCAN+rVV10's value.", "zero_point_term_to_add_eV": {"r²SCAN+rVV10": -0.09}}, {"quantity": "adsorption energy", "definition": "The energy of the adsorbed complex less that of the reactants apart. It's negative where the gas binds, before it reacts. Only places near the reacting sites were searched.", "eV": {"r²SCAN+rVV10": -0.32, "CCSD(T) on a cluster": -0.23, "HSE06-D3(BJ)": -0.24, "rev-vdW-DF2": -0.24, "RPBE": -0.01, "ωB97M-V on a cluster": -0.24}, "agreement": "The slab's 3 methods with dispersion agree on the sign, and span 0.08 eV, or 25% of r²SCAN+rVV10's value.", "zero_point_term_to_add_eV": {"r²SCAN+rVV10": 0.06}}, {"quantity": "reaction energy", "definition": "The energy of the products apart less that of the reactants apart. It's negative where the step releases energy. The surface after was relaxed from this path's end, and may not be in its lowest form.", "eV": {"r²SCAN+rVV10": -0.09, "CCSD(T) on a cluster": -0.11, "HSE06-D3(BJ)": -0.1, "rev-vdW-DF2": -0.19, "RPBE": -0.73, "ωB97M-V on a cluster": -0.11}, "agreement": "The slab's 3 methods with dispersion agree on the sign, and span 0.10 eV. RPBE, without dispersion, has the same sign as r²SCAN+rVV10.", "zero_point_term_to_add_eV": {"r²SCAN+rVV10": 0.07}}, {"quantity": "reaction energy before anything leaves", "definition": "The energy of the path's end less that of the reactants apart.", "eV": {"r²SCAN+rVV10": -0.56, "CCSD(T) on a cluster": -0.5, "HSE06-D3(BJ)": -0.49, "rev-vdW-DF2": -0.53, "RPBE": -0.54, "ωB97M-V on a cluster": -0.53}, "agreement": "The slab's 3 methods with dispersion agree on the sign, and span 0.07 eV, or 13% of r²SCAN+rVV10's value. RPBE, without dispersion, has the same sign as r²SCAN+rVV10.", "zero_point_term_to_add_eV": {"r²SCAN+rVV10": 0.1}}, {"quantity": "desorption energy of what leaves", "definition": "The energy of the products apart less that of the path's end. It includes the surface's relaxation afterwards, and no barrier to it was searched for.", "eV": {"r²SCAN+rVV10": 0.47, "CCSD(T) on a cluster": 0.39, "HSE06-D3(BJ)": 0.4, "rev-vdW-DF2": 0.34, "RPBE": -0.19, "ωB97M-V on a cluster": 0.42}, "agreement": "The slab's 3 methods with dispersion agree on the sign, and span 0.13 eV, or 28% of r²SCAN+rVV10's value. RPBE, without dispersion, has the opposite sign to r²SCAN+rVV10.", "zero_point_term_to_add_eV": {"r²SCAN+rVV10": -0.03}}], "rate_constants": {"about": "log₁₀ of rates in s⁻¹ over one saddle at one site, by harmonic transition-state theory. Each takes its method's energies, and r²SCAN+rVV10's quantum vibrations of the atoms that the zero-point terms cover, with those under 50 cm⁻¹ raised to that. The spread is that of the methods with dispersion. It isn't the whole error, since tunnelling, other paths, anharmonic motion and the other atoms' entropy are left out. None is given where a barrier is too low for the theory, or from a molecule that the method binds by under 3kT. They haven't been checked against measurements, and aren't rates of growth or etching.", "tables": [{"of": "From the gas over the saddle. It's for a free site and an ideal gas at 1 Torr, and holds while adsorbed molecules mostly desorb again. None is given where they would mostly fill the site.", "rates": [{"celsius": 25, "log10_per_second": {"r²SCAN+rVV10": -10.4, "CCSD(T) on a cluster": -16.5, "HSE06-D3(BJ)": -14.1, "rev-vdW-DF2": -11.1, "RPBE": -19.7, "ωB97M-V on a cluster": -14.2}, "spread_in_decades": 6.1}, {"celsius": 250, "log10_per_second": {"r²SCAN+rVV10": -5.2, "CCSD(T) on a cluster": -8.7, "HSE06-D3(BJ)": -7.2, "rev-vdW-DF2": -5.6, "RPBE": -10.4, "ωB97M-V on a cluster": -7.3}, "spread_in_decades": 3.5}, {"celsius": 600, "log10_per_second": {"r²SCAN+rVV10": -2.3, "CCSD(T) on a cluster": -4.4, "HSE06-D3(BJ)": -3.5, "rev-vdW-DF2": -2.5, "RPBE": -5.5, "ωB97M-V on a cluster": -3.6}, "spread_in_decades": 2.1}]}, {"of": "From the adsorbed complex over the saddle. The molecule can desorb instead, so this doesn't rank gases by how readily they react.", "rates": [{"celsius": 25, "log10_per_second": {"r²SCAN+rVV10": -5.9, "CCSD(T) on a cluster": -10.6, "HSE06-D3(BJ)": -8.2, "rev-vdW-DF2": -5.3, "RPBE": null, "ωB97M-V on a cluster": -8.3}, "spread_in_decades": 5.3}, {"celsius": 250, "log10_per_second": {"r²SCAN+rVV10": 1.2, "CCSD(T) on a cluster": -1.4, "HSE06-D3(BJ)": -0.1, "rev-vdW-DF2": 1.6, "RPBE": null, "ωB97M-V on a cluster": -0.1}, "spread_in_decades": 3.0}, {"celsius": 600, "log10_per_second": {"r²SCAN+rVV10": 5.0, "CCSD(T) on a cluster": null, "HSE06-D3(BJ)": null, "rev-vdW-DF2": null, "RPBE": null, "ωB97M-V on a cluster": null}}]}, {"of": "Backwards from the path's end over the saddle. The molecule can desorb instead, so this doesn't rank gases by how readily they react.", "rates": [{"celsius": 25, "log10_per_second": {"r²SCAN+rVV10": -9.1, "CCSD(T) on a cluster": -14.3, "HSE06-D3(BJ)": -11.6, "rev-vdW-DF2": -9.3, "RPBE": null, "ωB97M-V on a cluster": -12.4}, "spread_in_decades": 5.2}, {"celsius": 250, "log10_per_second": {"r²SCAN+rVV10": -0.3, "CCSD(T) on a cluster": -3.2, "HSE06-D3(BJ)": -1.7, "rev-vdW-DF2": -0.4, "RPBE": null, "ωB97M-V on a cluster": -2.1}, "spread_in_decades": 2.9}, {"celsius": 600, "log10_per_second": {"r²SCAN+rVV10": 4.4, "CCSD(T) on a cluster": 2.6, "HSE06-D3(BJ)": 3.6, "rev-vdW-DF2": 4.3, "RPBE": null, "ωB97M-V on a cluster": 3.3}, "spread_in_decades": 1.8}]}]}, "notes": ["A separate search over sites and conformers found no product of this equation alone that lies more than 0.05 eV below this path's."], "states": {"about": "All of these are r²SCAN+rVV10's, unless a key names another method. An atom's number is its place in the cell, and a bonded neighbour is any atom within about 1.3 times the sum of the covalent radii, which at a saddle can be a mere contact. Energies count from the surface before the step, with any arriving gas far away. An imaginary wavenumber is from DFT's curvature along a direction that the optimiser's model gave, so its size is roughly a lower limit. Stiff vibrations are the harmonic ones above 1300 cm⁻¹, of the atoms around the reacting bonds alone. A slab's gap and edges are those of the whole thin slab at its k-points, surface states and underside included, so they aren't the material's own. Where a molecule has no bound empty level, its LUMO is a state of its box. The dipole is the whole cell's, and is positive where its positive end is on top. Bader's charges are from VASP's smooth valence density, in basins that critic2 found, and in tests lay up to 0.23 e from those of our DFT code (about 6% of Si's, and 10% of H's). ", "in_order": [{"state": "the surface before the step", "is": "a minimum", "lengths_Å": {"Si85–O78": 1.59}, "bonded_neighbours_Å": {"O78": "Si85 1.59, Si66 1.61", "Si85": "F133 1.56, F134 1.57, F120 1.58, O78 1.59"}, "bader_charges_e": {"O78": -1.62, "Si85": 3.29}, "gap_eV": {"r²SCAN+rVV10": 6.56, "HSE06-D3(BJ)": 7.74}, "band_edges_from_the_vacuum_eV": {"r²SCAN+rVV10": {"highest_filled": -9.24, "lowest_empty": -2.67}, "HSE06-D3(BJ)": {"highest_filled": -10.19, "lowest_empty": -2.46}}, "dipole_e_Å": -0.73, "angles_deg": {"Si85–O78–Si66": 168}}, {"state": "the arriving gas", "is": "a molecule of HF", "lengths_Å": {"F136–H137": 0.92}, "stiff_vibrations_per_cm": [4055], "bonded_neighbours_Å": {"F136": "H137 0.92", "H137": "F136 0.92"}, "bader_charges_e": {"F136": -0.77, "H137": 0.77}, "homo_lumo_gap_eV": {"r²SCAN+rVV10": 9.72, "HSE06-D3(BJ)": 10.73}}, {"state": "the adsorbed complex", "is": "a minimum off the path, the lowest that was found with the gas whole, which may lie at another site", "energy_eV": -0.32, "lengths_Å": {"F136–H137": 0.93, "H137–F123": 1.8, "F136–Si86": 2.9}, "stiff_vibrations_per_cm": [3887], "bonded_neighbours_Å": {"Si86": "F121 1.56, F127 1.58, O79 1.60, O71 1.62", "F123": "Si88 1.58", "F136": "H137 0.93", "H137": "F136 0.93"}, "bader_charges_e": {"Si86": 3.28, "F123": -0.83, "F136": -0.79, "H137": 0.79, "sum over the atoms from the gas": 0.0}, "gap_eV": {"r²SCAN+rVV10": 6.56, "HSE06-D3(BJ)": 7.73}, "dipole_e_Å": -0.79}, {"state": "the path's start", "is": "a minimum", "energy_eV": -0.09, "lengths_Å": {"Si85–F136": 2.85, "O78–H137": 2.48, "F136–H137": 0.95, "Si85–O78": 1.61}}, {"state": "the saddle", "is": "a saddle", "energy_eV": 0.76, "lengths_Å": {"Si85–F136": 1.9, "O78–H137": 1.2, "F136–H137": 1.17, "Si85–O78": 1.75}, "angles_deg": {"H137–F136–Si85": 77, "O78–Si85–F136": 72, "F136–H137–O78": 129, "Si85–O78–H137": 82}, "imaginary_wavenumber_per_cm": 773, "stiff_vibrations_per_cm": [1914], "bonded_neighbours_Å": {"O78": "H137 1.20, Si66 1.66, Si85 1.75", "Si85": "F134 1.57, F120 1.59, F133 1.59, F136 1.90, O78 1.75", "F136": "H137 1.17, Si85 1.90", "H137": "F136 1.17, O78 1.20"}, "bader_charges_e": {"O78": -1.56, "Si85": 3.29, "F136": -0.79, "H137": 0.7}, "gap_eV": {"r²SCAN+rVV10": 6.53, "HSE06-D3(BJ)": 7.7}, "dipole_e_Å": -0.92}, {"state": "the path's end", "is": "a minimum", "energy_eV": -0.56, "lengths_Å": {"Si85–F136": 1.57, "O78–H137": 0.98, "F136–H137": 2.62, "Si85–O78": 2.9}, "stiff_vibrations_per_cm": [3498], "bonded_neighbours_Å": {"O78": "H137 0.98, Si66 1.61", "Si85": "F133 1.56, F134 1.56, F136 1.57, F120 1.57", "F136": "Si85 1.57", "H137": "O78 0.98"}, "bader_charges_e": {"O78": -1.49, "Si85": 3.3, "F136": -0.83, "H137": 0.69}, "gap_eV": {"r²SCAN+rVV10": 6.35, "HSE06-D3(BJ)": 7.53}, "dipole_e_Å": -0.69}, {"state": "the surface after the step", "is": "a minimum", "lengths_Å": {"O78–H137": 0.97}, "stiff_vibrations_per_cm": [3613], "bonded_neighbours_Å": {"O78": "H137 0.97, Si66 1.60", "H137": "O78 0.97"}, "bader_charges_e": {"O78": -1.49, "H137": 0.69}, "gap_eV": {"r²SCAN+rVV10": 6.25, "HSE06-D3(BJ)": 7.43}, "band_edges_from_the_vacuum_eV": {"r²SCAN+rVV10": {"highest_filled": -8.91, "lowest_empty": -2.66}, "HSE06-D3(BJ)": {"highest_filled": -9.87, "lowest_empty": -2.44}}, "dipole_e_Å": -0.71}, {"state": "the leaving gas", "is": "a molecule of SiF₄", "lengths_Å": {"Si85–F136": 1.56}, "bonded_neighbours_Å": {"Si85": "F134 1.56, F133 1.56, F120 1.56, F136 1.56", "F136": "Si85 1.56"}, "bader_charges_e": {"Si85": 3.3, "F136": -0.82}, "homo_lumo_gap_eV": {"r²SCAN+rVV10": 10.5, "HSE06-D3(BJ)": 11.51}}]}, "structures": {"about": "Positions in Å of the reacting groups and the atoms that hold them, with the vacuum along +z. The minima and saddles are r²SCAN+rVV10's. The slab is periodic in its plane, so two bonded atoms may be printed a cell apart.", "the path's start": "Si66 -2.30 12.14 12.58; O78 -2.59 11.21 13.88; Si85 -2.93 11.14 15.45; F120 -4.49 10.94 15.60; F133 -2.54 12.48 16.16; F134 -2.19 10.01 16.20; F136 -3.43 8.54 14.40; H137 -3.88 9.10 13.78", "the saddle": "Si66 -2.31 12.09 12.53; O78 -2.56 10.94 13.70; Si85 -2.94 10.71 15.39; F120 -4.51 10.85 15.57; F133 -2.40 12.15 15.81; F134 -2.25 9.88 16.54; F136 -3.16 9.05 14.50; H137 -2.89 9.79 13.63", "the path's end": "Si66 -2.34 12.07 12.47; O78 -2.67 10.96 13.59; Si85 -3.11 10.09 16.31; F120 -4.49 10.69 15.83; F133 -2.01 11.20 16.35; F134 -3.32 9.56 17.77; F136 -2.75 8.88 15.39; H137 -3.42 10.38 13.35"}, "notes_on_the_results": {"doubts": ["Its highest filled level lies at its back."]}, "run_times": ["search for the lowest product with the learned potential PET-MAD and D3(BJ), 2 runs (135 to 137 atoms): 468 to 502 s each on 16 vCPUs (AMD EPYC).", "relaxations with the learned potential PET-MAD and D3(BJ) (135 atoms): 573 s on 8 vCPUs (AMD EPYC).", "search for the step's paths with the learned potential PET-MAD and D3(BJ) (137 atoms): 2,766 s on 16 vCPUs (AMD EPYC).", "starts for a second search with the learned potential PET-MAD and D3(BJ) (137 atoms): 607 s on 8 vCPUs (AMD EPYC).", "searches for saddles and their ends with a learned potential, and not DFT (137 atoms): 52 s on one shared H100.", "single points on a second search's paths with the learned potential PET-MAD and D3(BJ) (137 atoms): 129 s on 4 vCPUs (AMD EPYC).", "first guesses at the step's saddles with the learned potential PET-MAD and D3(BJ) (137 atoms): 604 s on 16 vCPUs (AMD EPYC).", "relaxations with a learned potential, and not DFT (132 atoms): 13 s on one shared H100.", "checks of the proposed structures with the learned potential PET-MAD and D3(BJ) (137 atoms): 48 s on 8 vCPUs (AMD EPYC).", "single points of a molecule or a capped cluster in HSE06-D3(BJ), ωB97M-V, r²SCAN+rVV10, in a triple-zeta basis, in PySCF, 7 runs (2 to 11 atoms): 10 to 44 s each on 8 vCPUs (AMD EPYC, Intel Xeon).", "CCSD(T) of a molecule or a capped cluster in a triple-zeta basis, with MP2 in a quadruple-zeta one, in PySCF, 4 runs (2 to 9 atoms): 10 to 52 s each on 8 vCPUs (AMD EPYC, Intel Xeon).", "CCSD(T) of a molecule or a capped cluster in a triple-zeta basis, with MP2 in a quadruple-zeta one, in PySCF, 3 runs (11 atoms): 94 to 234 s each on 16 vCPUs (AMD EPYC, Intel Xeon)."]}